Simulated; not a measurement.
{"series": "The Pt–Zr system: Hall coefficients", "what_changes": "the structure, and the share of Zr where the formulas differ", "about": "These values are gathered from the members' own records, and the series may have further members that aren't given here. A pair of members is compared in the methods that have both. The methods disagree on it if two put it in opposite orders, each by more than any stated margin, and it's otherwise too close to tell if one is within that margin. Signs are counted likewise. A percentage is null where the mean size is within the margin. Agreement between methods doesn't show that they're right.", "quantities": [{"quantity": "the mean weak-field Hall coefficient at 295 K, for equal mean free paths, in 1e-10 m³/C", "methods_and_checks": ["Plane-wave PAW DFT, on perfect crystals at zero pressure, some of which may really be disordered, or stable only at another pressure or temperature. The main method is r²SCAN. Every method takes the main one's 0 K lattice. The transport is semiclassical, and the scattering isn't calculated: all states are assumed to have equal paths. The mean is a third of the Hall tensor's trace, and is negative for electrons. Our Hall coefficients missed their lab check, which was fixed beforehand for equal paths. In 15 nonmagnetic compounds at room temperature, two of them silicides and none an aluminide, the main method's differed from the measured ones by a median 59%, with one sign wrong, and 5 of 14 elements' signs were wrong too. For equal times the compounds' differed by 57%, with no sign wrong. With the phonons' own scattering they differed by 39%, with no sign wrong, in the 14 that gave a value. Most of the measurements are of films or were read off figures, and three doubtful ones were left out. Other studies of three of our worst misses, which we looked for only afterwards, differ from those used by up to tenfold and lie nearer to ours, so these figures may overstate our errors up to twofold."], "members": [{"member": "ZrPt3 (P6_3/mmc)", "note": "For a field along at least one axis, the Hall coefficient's sign depends on the scattering. In r²SCAN its bands' parts of the mean Hall coefficient for equal paths nearly cancel, so unequal scattering could change even its sign. In r²SCAN its ρλ differs 2.1-fold between directions, so a polycrystal's Hall coefficient can lie far from this mean.", "r²SCAN": 4.52, "PBEsol": 5.0, "LAK": 4.55, "HSE06": 4.98, "r²SCAN with spin–orbit coupling": 5.66}, {"member": "ZrPt3 (Pm-3m)", "note": "The mean Hall coefficient's sign depends on the scattering: r²SCAN's for equal paths is the opposite of that for equal times and the phonons' own scattering in r²SCAN, PBEsol and RPBE, and so may be wrong.", "r²SCAN": -31.3, "PBEsol": -31.7, "LAK": -30.6, "HSE06": -19.8, "r²SCAN with spin–orbit coupling": -33.9}, {"member": "Zr9Pt11 (I4/m)", "note": "In HSE06 the program warned of a possible lower state, with a gap or unpaired spins, though true metals can get that warning too. None was searched for. The mean Hall coefficient's sign depends on the scattering: r²SCAN's for equal paths is the opposite of that for equal times, and so may be wrong. In r²SCAN its bands' parts of the mean Hall coefficient for equal paths nearly cancel, so unequal scattering could change even its sign.", "r²SCAN": 0.024, "PBEsol": -1.04, "LAK": 0.684, "HSE06": 2.89, "r²SCAN with spin–orbit coupling": -1.42}, {"member": "ZrPt (Cmcm)", "note": "In HSE06 the program warned of a possible lower state, with a gap or unpaired spins, though true metals can get that warning too. None was searched for. Its lattice has imaginary harmonic phonons at 295 K in r²SCAN, PBEsol and RPBE, of up to 4i meV. Whether the real crystal keeps this structure wasn't calculated.", "r²SCAN": -2.59, "PBEsol": -2.64, "LAK": -2.83, "HSE06": -3.73, "r²SCAN with spin–orbit coupling": -2.16}, {"member": "Zr5Pt3 (P6_3/mcm)", "note": "In HSE06 the program warned of a possible lower state, with a gap or unpaired spins, though true metals can get that warning too. None was searched for. At 0 K, finer settings move r²SCAN's Hall tensor for equal times by over 5% of its largest component. In r²SCAN its ρλ differs 2.8-fold between directions, so a polycrystal's Hall coefficient can lie far from this mean. In LAK, HSE06 and r²SCAN with spin–orbit coupling the Hall tensor's terms change sharply with energy, which our row of energies may not resolve, so at 295 K it may be 10% off or more. ", "r²SCAN": 3.44, "PBEsol": 2.44, "LAK": 3.22, "HSE06": 0.272, "r²SCAN with spin–orbit coupling": -0.262}], "agreement": {"margin": 0.05, "all methods": {"on_each_member's_sign": {"agree": 3, "disagree": 2}, "on_each_pair's_order": {"agree": 9, "disagree": 1}}, "PBEsol against r²SCAN": {"on_each_member's_sign": {"agree": 4, "disagree": 0, "too_close_to_tell": 1}, "on_each_pair's_order": {"agree": 10, "disagree": 0}, "mean_difference": -0.407, "mean_absolute_difference_as_percent_of_the_mean_size": 7.2, "mean_absolute_difference_in_changes_between_members_as_percent_of_their_mean_size": 5.2}, "LAK against r²SCAN": {"on_each_member's_sign": {"agree": 4, "disagree": 0, "too_close_to_tell": 1}, "on_each_pair's_order": {"agree": 10, "disagree": 0}, "mean_difference": 0.186, "mean_absolute_difference_as_percent_of_the_mean_size": 4.4, "mean_absolute_difference_in_changes_between_members_as_percent_of_their_mean_size": 3.6}, "HSE06 against r²SCAN": {"on_each_member's_sign": {"agree": 4, "disagree": 0, "too_close_to_tell": 1}, "on_each_pair's_order": {"agree": 9, "disagree": 1}, "mean_difference": 2.1, "mean_absolute_difference_as_percent_of_the_mean_size": 45.7, "mean_absolute_difference_in_changes_between_members_as_percent_of_their_mean_size": 42.9}, "r²SCAN with spin–orbit coupling against r²SCAN": {"on_each_member's_sign": {"agree": 3, "disagree": 1, "too_close_to_tell": 1}, "on_each_pair's_order": {"agree": 10, "disagree": 0}, "mean_difference": -1.24, "mean_absolute_difference_as_percent_of_the_mean_size": 22.2, "mean_absolute_difference_in_changes_between_members_as_percent_of_their_mean_size": 16.4}}}, {"quantity": "the mean weak-field Hall coefficient at 295 K, for equal relaxation times, in 1e-10 m³/C", "methods_and_checks": ["Plane-wave PAW DFT, on perfect crystals at zero pressure, some of which may really be disordered, or stable only at another pressure or temperature. The main method is r²SCAN. Every method takes the main one's 0 K lattice. The transport is semiclassical, and the scattering isn't calculated: all states are assumed to have equal times. The mean is a third of the Hall tensor's trace, and is negative for electrons. Our Hall coefficients missed their lab check, which was fixed beforehand for equal paths. In 15 nonmagnetic compounds at room temperature, two of them silicides and none an aluminide, the main method's differed from the measured ones by a median 59%, with one sign wrong, and 5 of 14 elements' signs were wrong too. For equal times the compounds' differed by 57%, with no sign wrong. With the phonons' own scattering they differed by 39%, with no sign wrong, in the 14 that gave a value. Most of the measurements are of films or were read off figures, and three doubtful ones were left out. Other studies of three of our worst misses, which we looked for only afterwards, differ from those used by up to tenfold and lie nearer to ours, so these figures may overstate our errors up to twofold."], "members": [{"member": "ZrPt3 (P6_3/mmc)", "note": "For a field along at least one axis, the Hall coefficient's sign depends on the scattering. In r²SCAN its bands' parts of the mean Hall coefficient for equal paths nearly cancel, so unequal scattering could change even its sign. In r²SCAN its ρλ differs 2.1-fold between directions, so a polycrystal's Hall coefficient can lie far from this mean.", "r²SCAN": 37.3, "PBEsol": 45.6, "LAK": 33.2, "HSE06": 36.7, "r²SCAN with spin–orbit coupling": 48.1}, {"member": "ZrPt3 (Pm-3m)", "note": "The mean Hall coefficient's sign depends on the scattering: r²SCAN's for equal paths is the opposite of that for equal times and the phonons' own scattering in r²SCAN, PBEsol and RPBE, and so may be wrong.", "r²SCAN": 24.7, "PBEsol": 24.4, "LAK": 24.6, "HSE06": 25.5, "r²SCAN with spin–orbit coupling": 28.2}, {"member": "Zr9Pt11 (I4/m)", "note": "In HSE06 the program warned of a possible lower state, with a gap or unpaired spins, though true metals can get that warning too. None was searched for. The mean Hall coefficient's sign depends on the scattering: r²SCAN's for equal paths is the opposite of that for equal times, and so may be wrong. In r²SCAN its bands' parts of the mean Hall coefficient for equal paths nearly cancel, so unequal scattering could change even its sign.", "r²SCAN": -0.116, "PBEsol": -1.05, "LAK": 0.251, "HSE06": 1.35, "r²SCAN with spin–orbit coupling": -2.14}, {"member": "ZrPt (Cmcm)", "note": "In HSE06 the program warned of a possible lower state, with a gap or unpaired spins, though true metals can get that warning too. None was searched for. Its lattice has imaginary harmonic phonons at 295 K in r²SCAN, PBEsol and RPBE, of up to 4i meV. Whether the real crystal keeps this structure wasn't calculated.", "r²SCAN": -2.9, "PBEsol": -3.03, "LAK": -3.37, "HSE06": -5.08, "r²SCAN with spin–orbit coupling": -2.33}, {"member": "Zr5Pt3 (P6_3/mcm)", "note": "In HSE06 the program warned of a possible lower state, with a gap or unpaired spins, though true metals can get that warning too. None was searched for. At 0 K, finer settings move r²SCAN's Hall tensor for equal times by over 5% of its largest component. In r²SCAN its ρλ differs 2.8-fold between directions, so a polycrystal's Hall coefficient can lie far from this mean. In LAK, HSE06 and r²SCAN with spin–orbit coupling the Hall tensor's terms change sharply with energy, which our row of energies may not resolve, so at 295 K it may be 10% off or more. ", "r²SCAN": 2.33, "PBEsol": 2.38, "LAK": 0.192, "HSE06": -4.61, "r²SCAN with spin–orbit coupling": 0.721}], "agreement": {"margin": 0.05, "all methods": {"on_each_member's_sign": {"agree": 3, "disagree": 2}, "on_each_pair's_order": {"agree": 9, "disagree": 1}}, "PBEsol against r²SCAN": {"on_each_member's_sign": {"agree": 5, "disagree": 0}, "on_each_pair's_order": {"agree": 10, "disagree": 0}, "mean_difference": 1.4, "mean_absolute_difference_as_percent_of_the_mean_size": 14.4, "mean_absolute_difference_in_changes_between_members_as_percent_of_their_mean_size": 17.9}, "LAK against r²SCAN": {"on_each_member's_sign": {"agree": 4, "disagree": 1}, "on_each_pair's_order": {"agree": 9, "disagree": 1}, "mean_difference": -1.29, "mean_absolute_difference_as_percent_of_the_mean_size": 10.7, "mean_absolute_difference_in_changes_between_members_as_percent_of_their_mean_size": 10.4}, "HSE06 against r²SCAN": {"on_each_member's_sign": {"agree": 3, "disagree": 2}, "on_each_pair's_order": {"agree": 9, "disagree": 1}, "mean_difference": -1.49, "mean_absolute_difference_as_percent_of_the_mean_size": 17.8, "mean_absolute_difference_in_changes_between_members_as_percent_of_their_mean_size": 18.8}, "r²SCAN with spin–orbit coupling against r²SCAN": {"on_each_member's_sign": {"agree": 5, "disagree": 0}, "on_each_pair's_order": {"agree": 10, "disagree": 0}, "mean_difference": 2.25, "mean_absolute_difference_as_percent_of_the_mean_size": 27.5, "mean_absolute_difference_in_changes_between_members_as_percent_of_their_mean_size": 29.2}}}, {"quantity": "the transverse magnetoresistance at 295 K, in 10 T and for a path of 10 nm, in %", "methods_and_checks": ["Plane-wave PAW DFT, on perfect crystals at zero pressure, some of which may really be disordered, or stable only at another pressure or temperature. The main method is r²SCAN. Every method takes the main one's 0 K lattice. The transport is semiclassical, and the scattering isn't calculated: all states are assumed to have equal paths. It's a mean over three axes at right angles, and has no lab check."], "members": [{"member": "ZrPt3 (P6_3/mmc)", "r²SCAN": 1.5, "PBEsol": 1.5, "LAK": 1.5, "HSE06": 1.4, "r²SCAN with spin–orbit coupling": 1.4}, {"member": "ZrPt3 (Pm-3m)", "r²SCAN": 1.2, "PBEsol": 1.2, "LAK": 1.2, "HSE06": 0.94, "r²SCAN with spin–orbit coupling": 1.3}, {"member": "Zr9Pt11 (I4/m)", "note": "In HSE06 the program warned of a possible lower state, with a gap or unpaired spins, though true metals can get that warning too. None was searched for.", "r²SCAN": 3.9, "PBEsol": 3.7, "LAK": 4.2, "HSE06": 4.4, "r²SCAN with spin–orbit coupling": 3.2}, {"member": "ZrPt (Cmcm)", "note": "In HSE06 the program warned of a possible lower state, with a gap or unpaired spins, though true metals can get that warning too. None was searched for. Its lattice has imaginary harmonic phonons at 295 K in r²SCAN, PBEsol and RPBE, of up to 4i meV. Whether the real crystal keeps this structure wasn't calculated.", "r²SCAN": 1.8, "PBEsol": 1.8, "LAK": 1.7, "HSE06": 1.6, "r²SCAN with spin–orbit coupling": 1.2}, {"member": "Zr5Pt3 (P6_3/mcm)", "note": "In HSE06 the program warned of a possible lower state, with a gap or unpaired spins, though true metals can get that warning too. None was searched for.", "r²SCAN": 4.7, "PBEsol": 5.1, "LAK": 4.1, "HSE06": 3.6, "r²SCAN with spin–orbit coupling": 2.8}], "agreement": {"margin": 0.01, "all methods": {"on_each_member's_sign": {"agree": 5, "disagree": 0}, "on_each_pair's_order": {"agree": 7, "disagree": 3}}, "PBEsol against r²SCAN": {"on_each_member's_sign": {"agree": 5, "disagree": 0}, "on_each_pair's_order": {"agree": 10, "disagree": 0}, "mean_difference": 0.04, "mean_absolute_difference_as_percent_of_the_mean_size": 4.6, "mean_absolute_difference_in_changes_between_members_as_percent_of_their_mean_size": 12.8}, "LAK against r²SCAN": {"on_each_member's_sign": {"agree": 5, "disagree": 0}, "on_each_pair's_order": {"agree": 9, "disagree": 1}, "mean_difference": -0.08, "mean_absolute_difference_as_percent_of_the_mean_size": 7.6, "mean_absolute_difference_in_changes_between_members_as_percent_of_their_mean_size": 20.2}, "HSE06 against r²SCAN": {"on_each_member's_sign": {"agree": 5, "disagree": 0}, "on_each_pair's_order": {"agree": 9, "disagree": 1}, "mean_difference": -0.232, "mean_absolute_difference_as_percent_of_the_mean_size": 16.5, "mean_absolute_difference_in_changes_between_members_as_percent_of_their_mean_size": 35.7}, "r²SCAN with spin–orbit coupling against r²SCAN": {"on_each_member's_sign": {"agree": 5, "disagree": 0}, "on_each_pair's_order": {"agree": 7, "disagree": 3}, "mean_difference": -0.64, "mean_absolute_difference_as_percent_of_the_mean_size": 26.0, "mean_absolute_difference_in_changes_between_members_as_percent_of_their_mean_size": 48.9}}}]}